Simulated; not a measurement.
{"formula": "CaRh4Sb12", "space_group": "Im-3", "property": "Bader charges", "method": {"name": "r²SCAN, with Bader's analysis of the density", "program": "our DFT code", "known_error": "In our tests on over 100 crystals, our DFT code's and VASP's mean charges of an element differed by 0.01 e in the median, and by about 0.3 e at most, in perchlorates, where our DFT code's match a calculation with all the electrons."}, "notes": ["A Bader charge is not an oxidation state: in a salt it's usually smaller, and in an alloy it also counts how the atoms share the space.", "Our own script averages the atoms' charges, and gives any maximum of the density on a bond between two like atoms of a non-metal or metalloid to those atoms.", "Electrons between the atoms, as in an electride, count as an atom's unless the density has a maximum there.", "The values leave out spin–orbit coupling."], "values": {"mean_charges_e": {"Ca": 1.41, "Rh": -0.61, "Sb": 0.09}, "mean_basin_volumes_Å3": {"Ca": 15.8, "Rh": 19.6, "Sb": 26.6}}, "structure": {"cell": {"a": 9.382}, "sites": [["Ca", "2a", 0, 0, 0], ["Rh", "8c", 0.25, 0.25, 0.25], ["Sb", "24g", 0, 0.155, 0.3386]], "relaxed_in": "r²SCAN", "starting_structure": "a calculated one from the Alexandria database"}, "ground_state": {"method": "r²SCAN", "program": "our DFT code", "energy_above_hull_meV_per_atom": 53, "magnetic_order": "none"}, "run_times": {"this_property": ["Our DFT code, r²SCAN single point with Bader charges (17 atoms, 6×6×6 k-mesh): 72 s on 4 vCPUs (Intel Xeon)."]}}